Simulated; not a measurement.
{"formula": "Hf3SiO8", "space_group": "I-42m", "property": "a calculation that gave no result", "of": {"calculation": "a search for hops in a learned potential", "settings": {"ion": "Hf", "by": "interstitial"}}, "method": {"name": "a search for hops in a learned potential, for the crystal as relaxed in r²SCAN", "program": "UPET 0.3.1, and the DFT code"}, "notes": ["The remaining notes are on the crystal's structure and ground state.", "The gap in r²SCAN is typically 20 to 30% too narrow, by our tests."], "structure": {"cell": {"a": 4.934, "c": 10.405}, "sites": [["Hf", "2a", 0, 0, 0], ["Hf", "4d", 0, 0.5, 0.25], ["Si", "2b", 0, 0, 0.5], ["O", "8i", 0.19, 0.19, 0.1614], ["O", "8i", 0.2026, 0.2026, 0.4162]], "relaxed_in": "r²SCAN", "starting_structure": "an ordered model of a disordered alloy, made by putting other elements into a structure from the Materials Project or the Crystallography Open Database and relaxing it with the learned potential PET-OMat"}, "ground_state": {"method": "r²SCAN", "program": "dft", "energy_above_hull_meV_per_atom": 58, "magnetic_order": "none"}, "notes_on_the_results": {"notes": ["No barrier is given for interstitial Hf, since the search in the learned potential failed to reach the saddle of a hop that may decide the barrier, and a second search, in PET-OMat, gave no sound path either. So DFT had no sound path to calculate. The search ran in the learned potential PET-MAD, in a supercell of 96 atoms that repeats every 9.9 Å, with the crystal's lattice held. The interstitial and its saddles were then relaxed again in a cell of 192 atoms (12.5 Å), whose energies are given. The potential has no notion of charge. The interstitial is at (0.00, 0.50, 0.00), with 8 O at 2.14 to 2.32 Å and 2 Si at 2.71 Å. Energies are counted from the interstitial's lowest form. The lowest hops are one in which 2 atoms move together, by 2.48 and 2.47 Å, with its saddle at 1.74 eV (2.35 in the smaller cell); one in which 2 atoms move together, by 2.60 and 2.60 Å, at 1.95 eV (2.69 in the smaller cell). Of 7 candidate hops, 2 were followed to a saddle. As the potential relaxes them, without DFT, the hops that it followed to a saddle cross the crystal along a, or along a like direction in a separate row at 1.74 eV, which fails a check and may be far off. That figure doesn't count as a value. Halfway along, and roughly relaxed by the potential in the smaller cell, one hop whose saddle wasn't reached lies at 0.14 eV. The search broke down there, so that is no result. Its band had its highest image at 5.45 eV when given up, which is no result either. The search was then repeated with PET-OMat as the potential. As the potential relaxes them, without DFT, the hops that it followed to a saddle cross the crystal along a, or along a like direction in a separate row at 2.22 eV, which is at best an upper limit. That figure doesn't count as a value. Halfway along, and roughly relaxed by the potential in the smaller cell, one hop whose saddle wasn't reached lies at 0.17 eV. The search broke down there, so that is no result. Its band had its highest image at 5.14 eV when given up, which is no result either. Every barrier, place, length and energy here, but the perfect crystal's, comes from structures that the learned potential relaxed and DFT didn't. Fixed settings of the search for hops, unless a run says otherwise: BFGS relaxes the defect's forms to 0.015 eV/Å or for 150 steps, whichever comes first. A band starts with 5 to 9 images between its ends, and has springs of 1 eV/Å² and the improved tangent. FIRE moves it to 0.3 eV/Å or for 25 steps, and then, with its top image climbing and looser limits for the others, to 0.04 eV/Å or for 80 steps. A band that passes a resting place is split there. A top image that hasn't settled is then moved on its own, by BFGS. A hop is given up if its ends relax to other places, if over 0.12 eV/Å is left on its top image, or if an atom jumps over 2.2 Å between images. In a larger cell BFGS relaxes each form and saddle to 0.01 eV/Å or for 110 steps, with a saddle kept from moving along its band. Any band still running 120 minutes into the search is stopped, and so is any relaxation at 180 minutes. Within one search, any second potential only recalculates the energies, with no atom moved, and its figures aren't given here."]}, "run_times": {"this_calculation": ["The learned potential PET-MAD, relaxations and nudged elastic bands for an interstitial's hops (97 atoms, at least 2 paths, minima and saddles relaxed again with 193 atoms): 22 min on 16 vCPUs (Intel Xeon).", "The learned potential PET-OMat, relaxations and nudged elastic bands for an interstitial's hops (97 atoms, at least 2 paths, minima and saddles relaxed again with 193 atoms): 17 min on 16 vCPUs (Intel Xeon).", "Together these used 10 vCPU-hours."]}}